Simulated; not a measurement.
{"formula": "Cu2At3", "space_group": "Imm2", "property": "electric field gradients and quadrupole couplings", "method": {"name": "r²SCAN+rVV10", "program": "dft", "known_error": "In our tests on 74 crystals, 83 quadrupole couplings of various elements lay typically 10% from the measured ones, and within 25% four times in five, though small ones can be far off."}, "notes": ["The gradients are for atoms at rest. Vzz is the tensor's principal value of largest size. A coupling is the size of eQVzz/h, for the isotope's tabulated quadrupole moment Q (Stone, IAEA, INDC(NDS)-0833, 2021). A site's number counts its element's sites in the structure's order.", "Spin–orbit coupling is left out, which can move the gradients at and beside At. In our tests it moved some heavy elements' by next to nothing, and Bi's in Bi₂Se₃ by over half.", "We haven't compared a gradient at At1 and At2 with measurement, so the known error doesn't cover it.", "The remaining notes are on the crystal's structure and ground state.", "Nearly all the compounds of At from which the hull is built are copies of like elements' compounds, so a missing competing phase is likelier than usual.", "Spin–orbit coupling, left out unless a result names it, is strong in At. In our r²SCAN tests it raised four astatides' formation energies by 0.2 eV per At atom, lowered KAtF₄'s by as much, and narrowed the astatides' gaps by up to 0.9 eV."], "caution": "The crystal's structure or ground state is in some doubt; see the notes after the results.", "structure": {"cell": {"a": 4.197, "b": 12.74, "c": 6.08}, "sites": [["Cu", "4d", 0, 0.1636, 0], ["At", "2a", 0, 0, 0.2602], ["At", "4d", 0, 0.3409, 0.2304]], "relaxed_in": "r²SCAN+rVV10", "starting_structure": "a guess, made by putting other elements into another crystal's structure, with its cell estimated from like compounds, by learned potentials and a fit to DFT's volumes"}, "values": {"sites": {"Cu": {"Vzz_1e21_V_per_m2": -1.05, "asymmetry": 0.05, "Vzz_axis": "at 22° to its shortest bond (to At)", "isotope": "63Cu", "quadrupole_coupling_size_MHz": 5.58, "highest_NQR_line_MHz": 2.79}, "At1": {"Vzz_1e21_V_per_m2": -40.9, "asymmetry": 0.76}, "At2": {"Vzz_1e21_V_per_m2": -37.8, "asymmetry": 0.15}}}, "ground_state": {"method": "r²SCAN+rVV10", "program": "dft", "energy_above_hull_meV_per_atom": 5, "magnetic_order": "none"}, "notes_on_the_results": {"notes": ["Among the atoms of Cu, Vzz lies along 2 different directions.", "By Löwdin's projections, Cu's d orbitals hold 9.80 electrons, and dxy + dx²−y² − (dxz + dyz)/2 − dz² is 0.00, with z along the axis of Vzz. These counts move charge from anions to cations, so they compare only between sites with like neighbours, and to about 0.03 electron. A positive imbalance makes Vzz more positive, but uneven p orbitals, which aren't counted, often outweigh it.", "At At1 and At2, a coarser mesh of k-points may change the gradient by up to a quarter, or by 0.04 × 10²¹ V/m² where it is small.", "The remaining notes are on the crystal's structure and ground state.", "An estimate puts this formula's other structure higher. It rests on a stored DFT result in the DFT code's r²SCAN, shifted by a fit to the scale of the DFT code's r²SCAN+rVV10. Only the shift depends on a structure that a learned potential relaxed.", "Spin–orbit coupling takes the ground state's density of states at the Fermi level from 0.73 to 0.50 per eV per atom. So large a change may come from a sharp peak, and is then unreliable."]}, "run_times": {"this_property": ["r²SCAN+rVV10 single point with electric field gradients, 2 runs (5 atoms): 26 s (1,125 k-points) and 62 s (2,560 k-points) on 16 vCPUs (Intel Xeon).", "r²SCAN+rVV10 single point (5 atoms, 540 k-points): 60 s on 4 vCPUs (Intel Xeon).", "Together these used 27 vCPU-minutes."]}}